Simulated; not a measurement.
{"material": "amorphous Sb₂₄In₁₈Se₅₈", "family": "infrared chalcogenide glasses", "design": {"base": "Se", "second": "Sb", "second_percent": 24, "third": "In", "third_percent": 18, "fourth": null, "fourth_percent": 0}, "nominal_atomic_percent": {"In": 18.0, "Sb": 24.0, "Se": 58.0}, "method": "One cell of this glass, which learned potentials quenched from the melt and DFT then relaxed. One cell's values scatter about the glass's. The melts were cooled under a load, which was chosen to bring six trial glasses near their measured densities. So fast a quench leaves more disorder than a real glass has, and the composition may really crystallise or unmix. VASP then calculated the cells in r²SCAN+rVV10 at one k-point, without spin. A cell counts as relaxed if no force is over 0.15 eV/Å. A learned potential proposes how the ions follow a strain or a field, and directions in which it slides are pinned. That can leave one cell's modulus a fifth too high. The moduli are Voigt's averages, an upper bound. Neighbours are counted within 0.4 Å of the sum of their covalent radii but not across four-membered rings, and their means are over the atoms. The mean bond length averages each kind of bond's median. The formation energy is from the elements' crystals and molecules, whose runs had their own cutoff and k-meshes, with no correction. The electrons' responses are plain r²SCAN's. The spectrum is of independent electrons on a finer mesh, with the empty bands raised by HSE06's shift. Tauc's line is fitted where α is 100,000 to 400,000 per cm. The index is at 1550 nm, from that spectrum alone. The index leaves out the defects' absorption, below the Tauc gap or under 0.25 eV in r²SCAN. A nearly gapless cell's index can be a fifth from the others'.", "check_against_measurements": {"summary": "Against measurements on chalcogenide films and glasses, this method's mean error, and its root-mean-square error in a change, were: density 3% low and 4% (32 cases, and 1 with no value); Young's modulus 14% low and 20% (32 cases); index 7% high and 11% (18 cases); dielectric constant κ 4% high and 24% (8 cases, and 2 with no value); Tauc gap 22% low and 29% (27 cases). Over amorphous materials of all sorts, they were 1% high and 2% for 50 bond lengths, and 1% high and 13% for 53 coordination numbers. Between like materials the Tauc gap did no better than predicting no change. There were too few cases to judge dielectric constant κ. No formation energy or thermal conductivity was compared.", "properties": {"density": {"bar": "met", "least_change_taken_as_resolved": "10%"}, "Young's modulus": {"bar": "missed, with an error in a change of 20%, against a bar of 13% and 44% for predicting no change", "least_change_taken_as_resolved": "22%"}, "refractive index": {"bar": "missed, with an error in a change of 11%, against a bar of 3.5% and 22% for predicting no change", "least_change_taken_as_resolved": "13%"}, "mean bond length": {"bar": "missed, with an error in a change of 2.7% among films, against a bar of 2% and 22% for predicting no change", "least_change_taken_as_resolved": "4%"}, "mean coordination number": {"bar": "missed, with an error in a change of 13% (15% among films), against a bar of 10% and 69% for predicting no change", "least_change_taken_as_resolved": "17%"}}, "failed": {"Tauc gap, between like materials": "an error in a change of 29%, against a bar of 9% and 24% for predicting no change"}}, "atoms_in_the_cell": {"In": 18, "Sb": 24, "Se": 58}, "density_g_per_cm3": 5.374, "youngs_modulus_gpa": 23.691, "mean_coordination": 3.06, "mean_bond_length_angstrom": 2.681, "formation_energy_ev_per_atom": -0.353, "bulk_modulus_gpa": 19.174, "shear_modulus_gpa": 9.154, "failures": [], "structure_from_the_learned_potential": {"cubic_cell_side_angstrom": 14.161, "positions_angstrom": {"In": [[14.089, 7.742, 3.034], [8.131, 6.2, 7.105], [9.691, 12.1, 1.474], [1.469, 3.24, 12.653], [13.339, 2.277, 6.497], [1.213, 12.017, 11.696], [13.238, 11.093, 1.086], [10.501, 8.662, 1.811], [1.071, 13.016, 8.246], [5.646, 4.827, 3.971], [2.319, 8.318, 12.917], [11.838, 6.24, 5.173], [3.486, 11.833, 5.596], [8.775, 1.532, 1.459], [2.531, 9.292, 7.924], [0.694, 5.553, 9.411], [7.88, 7.55, 10.362], [4.413, 2.527, 1.446]], "Sb": [[2.777, 10.048, 2.178], [4.988, 12.962, 12.688], [8.206, 5.85, 0.33], [2.896, 1.817, 4.88], [10.598, 8.663, 8.165], [9.439, 3.196, 4.986], [1.671, 13.984, 0.866], [11.271, 11.953, 9.958], [12.408, 12.992, 6.015], [8.77, 12.398, 5.002], [6.139, 9.224, 13.322], [12.17, 2.555, 12.375], [4.028, 6.3, 11.136], [12.241, 0.812, 2.648], [12.901, 6.48, 12.622], [4.66, 11.892, 10.004], [8.007, 0.298, 8.207], [5.403, 8.73, 4.802], [9.134, 13.605, 12.032], [3.668, 6.569, 1.201], [5.459, 3.388, 7.797], [1.356, 5.781, 5.788], [8.211, 9.397, 4.81], [8.016, 3.011, 11.178]], "Se": [[8.209, 9.811, 2.189], [8.463, 8.049, 12.97], [9.202, 5.928, 4.693], [10.648, 3.147, 2.587], [0.568, 5.225, 14.034], [7.368, 1.173, 13.077], [2.697, 10.097, 10.442], [9.518, 4.481, 12.688], [5.942, 7.092, 2.37], [13.72, 11.149, 9.719], [10.532, 0.501, 5.36], [0.046, 1.479, 11.314], [13.7, 5.192, 3.629], [6.261, 5.399, 10.181], [10.589, 9.526, 10.6], [3.196, 4.434, 2.846], [0.147, 1.921, 1.283], [11.342, 3.905, 6.646], [2.798, 6.762, 8.141], [3.783, 0.417, 2.885], [13.711, 12.933, 13.45], [5.612, 6.242, 6.191], [7.847, 12.546, 9.957], [4.992, 5.407, 13.452], [8.034, 3.591, 7.779], [11.914, 8.75, 4.091], [11.771, 12.033, 3.11], [2.743, 4.107, 10.5], [13.592, 6.98, 7.087], [8.003, 8.852, 7.803], [4.891, 10.167, 7.131], [1.228, 3.597, 7.379], [10.479, 11.625, 7.464], [2.168, 8.35, 4.179], [10.935, 10.407, 14.007], [10.783, 0.275, 0.266], [0.003, 8.657, 0.601], [3.16, 11.37, 13.626], [0.084, 0.717, 4.667], [6.857, 3.379, 1.885], [2.594, 13.783, 10.274], [5.789, 1.184, 9.248], [5.866, 9.24, 10.755], [10.632, 6.183, 1.255], [3.429, 1.709, 13.395], [1.08, 11.901, 2.827], [12.553, 4.664, 10.705], [4.768, 11.264, 3.391], [13.008, 0.295, 8.23], [7.767, 13.513, 2.63], [3.229, 0.001, 6.757], [5.568, 2.413, 5.309], [0.248, 7.741, 10.95], [6.744, 13.178, 6.333], [1.113, 10.975, 6.477], [10.324, 1.516, 10.634], [9.921, 6.287, 9.209], [7.1, 11.649, 13.525]]}}, "structure_relaxed_by_dft": {"cubic_cell_side_angstrom": 14.353, "positions_angstrom": {"In": [[0.011, 8.014, 3.108], [8.257, 6.313, 7.069], [9.74, 12.259, 1.444], [1.093, 3.019, 13.219], [13.533, 2.238, 6.427], [1.481, 12.187, 12.154], [13.592, 11.478, 1.111], [10.725, 8.955, 1.8], [0.84, 13.044, 8.659], [5.781, 4.85, 4.132], [1.154, 7.096, 13.251], [12.051, 6.411, 5.123], [3.455, 11.886, 5.894], [9.168, 1.763, 0.814], [2.62, 9.344, 8.406], [0.641, 5.491, 9.615], [7.843, 7.101, 10.734], [4.593, 2.725, 1.505]], "Sb": [[2.901, 10.24, 2.286], [5.389, 13.173, 12.809], [8.47, 5.991, 0.434], [3.173, 1.778, 5.047], [10.657, 8.905, 8.395], [9.605, 3.34, 4.754], [1.946, 0.108, 1.116], [11.36, 12.223, 10.184], [12.549, 13.047, 5.888], [8.722, 12.271, 5.029], [6.08, 9.222, 13.067], [12.128, 2.372, 12.303], [3.683, 6.404, 11.984], [12.429, 0.873, 2.806], [12.209, 6.293, 11.965], [4.61, 12.147, 10.137], [8.219, 0.173, 8.168], [5.457, 8.871, 4.899], [9.642, 13.621, 12.111], [3.722, 6.696, 1.587], [5.683, 3.499, 8.064], [1.3, 5.947, 5.982], [8.376, 9.4, 4.847], [8.138, 3.14, 11.28]], "Se": [[8.38, 10.028, 2.115], [8.48, 8.105, 13.148], [9.396, 6.083, 4.641], [10.841, 3.246, 2.42], [13.754, 5.135, 13.856], [7.299, 1.726, 13.265], [2.994, 10.169, 10.925], [9.721, 4.501, 12.992], [6.024, 7.342, 2.519], [13.907, 11.437, 10.428], [10.946, 0.601, 5.076], [14.347, 1.421, 11.437], [13.959, 5.443, 3.588], [6.242, 5.047, 10.84], [10.545, 9.827, 10.788], [3.285, 4.545, 3.084], [0.512, 2.352, 1.389], [11.542, 3.963, 6.436], [2.705, 6.754, 8.373], [4.201, 0.542, 3.016], [14.228, 13.41, 13.83], [5.677, 6.353, 6.277], [8.186, 12.687, 9.974], [4.934, 5.368, 14.022], [8.237, 3.762, 7.777], [12.111, 9.013, 4.096], [11.941, 12.39, 3.021], [2.482, 4.225, 11.186], [13.662, 7.155, 7.113], [8.148, 8.964, 7.638], [4.89, 10.196, 7.359], [1.181, 3.674, 7.437], [10.418, 11.891, 7.005], [2.34, 8.465, 4.25], [11.288, 10.705, 14.206], [11.31, 0.507, 14.16], [0.334, 8.977, 0.669], [3.451, 11.971, 14.032], [0.184, 0.773, 4.511], [6.999, 3.538, 2.172], [2.624, 13.928, 10.435], [6.155, 1.252, 9.41], [6.214, 9.111, 10.495], [10.912, 6.494, 1.142], [3.455, 1.622, 13.75], [1.133, 11.893, 3.049], [12.596, 4.448, 10.171], [4.819, 11.443, 3.685], [13.109, 0.227, 8.14], [8.047, 14.092, 1.999], [3.147, 14.28, 6.883], [5.716, 2.453, 5.59], [14.228, 7.751, 10.959], [6.773, 13.142, 6.492], [1.122, 11.006, 6.945], [10.515, 1.23, 10.547], [10.001, 6.51, 9.377], [7.268, 11.496, 13.419]]}}, "run_times": ["melt and quench on a learned NEP in LAMMPS, and an anneal on PET-MAD-S 1.6, 6 runs (100 atoms): 1,287 to 1,893 s each on 4 vCPUs (AMD EPYC).", "r²SCAN+rVV10 relaxation in VASP, 4 runs (100 atoms): 675 to 1,967 s each on 16 vCPUs (AMD EPYC, Intel Xeon).", "r²SCAN response to a field in VASP, 2 runs (100 atoms): 2,423 to 3,389 s each on 16 vCPUs (AMD EPYC, Intel Xeon).", "r²SCAN+rVV10 force constants in VASP, 2 runs (100 atoms): 573 to 790 s each on 16 vCPUs (AMD EPYC).", "r²SCAN+rVV10 elastic constants in VASP, 4 runs (100 atoms): 448 to 897 s each on 16 vCPUs (AMD EPYC).", "HSE06 levels in VASP, 2 runs (100 atoms): 237 to 289 s each on 16 vCPUs (AMD EPYC).", "r²SCAN optical spectrum in VASP, 2 runs (100 atoms): 481 to 578 s each on 16 vCPUs (AMD EPYC, Intel Xeon)."]}